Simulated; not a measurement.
{"formula": "CaRh2GaP", "space_group": "I4mm", "property": "Bader charges", "method": {"name": "r²SCAN, with Bader's analysis of the density", "program": "our DFT code", "known_error": "In our tests on over 100 crystals, our DFT code's and VASP's mean charges of an element differed by 0.01 e in the median, and by about 0.3 e at most, in perchlorates, where our DFT code's match a calculation with all the electrons."}, "notes": ["A Bader charge is not an oxidation state: in a salt it's usually smaller, and in an alloy it also counts how the atoms share the space.", "Our own script averages the atoms' charges, and gives any maximum of the density on a bond between two like atoms of a non-metal or metalloid to those atoms.", "Electrons between the atoms, as in an electride, count as an atom's unless the density has a maximum there."], "values": {"mean_charges_e": {"Ca": 1.42, "Rh": -0.54, "Ga": 0.17, "P": -0.51}, "mean_basin_volumes_Å3": {"Ca": 13.1, "Rh": 18.8, "Ga": 16.1, "P": 17.6}}, "structure": {"cell": {"a": 4.07, "c": 10.199}, "sites": [["Ca", "2a", 0, 0, 0], ["Rh", "4b", 0, 0.5, 0.2371], ["Ga", "2a", 0, 0, 0.3762], ["P", "2a", 0, 0, 0.6278]], "relaxed_in": "r²SCAN", "starting_structure": "a calculated one from the Open Quantum Materials Database"}, "ground_state": {"method": "r²SCAN", "program": "our DFT code", "energy_above_hull_meV_per_atom": 0, "magnetic_order": "none"}, "run_times": {"this_property": ["Our DFT code, r²SCAN single point with Bader charges (5 atoms, 1,125 k-points): 18 s on 4 vCPUs (AMD EPYC)."]}}